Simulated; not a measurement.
{"formula": "BiO(NO3)", "space_group": "Pcca", "property": "doping limits", "method": {"name": "r²SCAN+rVV10 supercells of the charged native defects, at one k-point, corrected for their size, and set against HSE06's band edges", "program": "VASP 6.6.1, with our DFT code for the band edges and the permittivity, and pydefect 0.10.1 for the correction", "known_error": "Where two crystals' limits differed by 0.75 eV or more, the one with the lower value had reached the higher measured carrier density in 26 of 26 p-type pairs, mostly against three oxides, and 36 of 47 n-type ones, and in wide gaps the limits can be too hopeful by 0.7 eV or more."}, "notes": ["A limit is the Fermi level at which the first of these native defects costs nothing, and says nothing of whether a dopant dissolves or is shallow.", "The remaining notes are on the crystal's structure and ground state.", "Without spin–orbit coupling, a wide gap in r²SCAN+rVV10 of an oxide of Bi is typically within about 10% of the measured edge of absorption.", "With spin–orbit coupling a gap in r²SCAN+rVV10 is usually too narrow, so it needn't be nearer the real one than the gap without."], "caution": "Some of these results are doubtful; see the notes after them.", "structure": {"cell": {"a": 5.63, "b": 9.223, "c": 5.646}, "sites": [["Bi", "4c", 0, 0.1321, 0.25], ["N", "4c", 0, 0.6366, 0.25], ["O", "4c", 0, 0.5067, 0.25], ["O", "4d", 0.25, 0, 0.0141], ["O", "8f", 0.1351, 0.2896, 0.8878]], "relaxed_in": "r²SCAN+rVV10", "starting_structure": "a guess, made by putting other elements into another crystal's structure, and relaxing or resizing it with learned potentials"}, "values": {"host_band_gap_eV": 4.09, "p_type_limit_above_valence_band_eV": null, "n_type_limit_below_conduction_band_eV": 1.76, "growth_for_these_limits": "the one that needs the least gas", "are_only_lower_bounds": true}, "ground_state": {"method": "r²SCAN+rVV10", "program": "our DFT code", "energy_above_hull_meV_per_atom": 0, "magnetic_order": "none"}, "notes_on_the_results": {"notes": ["The limits are from vacancies of Bi, N and O; the vacancy of a whole NO₃ ion; interstitial Bi, N and O; the antisites O on Bi, O on N, Bi on O and N on O. Net charges are in brackets, with any spin. With its electrons paired, each is taken at its usual charges, or, if it has none, at growing charges of both signs, up to one that is too great for it, and beyond 4 only as far as its ions' full charges lead. Unpaired electrons are tried where one of those states has a level for them. A listed state needn't be the defect's stable one anywhere in the gap, and at a high charge may include carriers that the host traps beside it. No molecular ion was calculated as an interstitial. The supercell has 96 atoms, and its images lie 11.3 Å apart. There, at one mean-value k-point, away from Γ, VASP relaxed 119 defect structures with PBEsol, and then, with r²SCAN+rVV10, each defect's best at each charge that it held. A relaxation stops, often at its first step in the second functional, once it is predicted to gain under 4 meV more in the first or 8 meV in the second, and that gain is counted. One that runs out of steps may have up to 50 meV left. The size correction (after Kumagai and Oba) uses a static permittivity of 11 to 44 by axis.", "Aligned by the mean electrostatic potential, HSE06's valence-band top lies 0.66 eV below r²SCAN+rVV10's, and its conduction-band bottom 0.40 eV above r²SCAN+rVV10's, whose gap is 3.03 eV with the supercell's settings. These values leave out spin–orbit coupling, which narrows the ground state's gap by 0.60 eV. The chemical potentials are bounded by the crystal's competing phases, calculated in our DFT code with r²SCAN+rVV10 at 0 K, and by N₂ and O₂ at 1000 K and 1 bar, with free energies from CODATA and the NIST-JANAF tables. Any lower form of its own formula is ignored.", "p-type limit: not settled, since a calculation gave no energy for interstitial Bi (5+) and interstitial N (5+), which might pin first. The structures that did settle put it at 0.99 eV or more, counted from the valence-band top into the gap. With the Fermi level at that value, the NO₃ vacancy (+) costs nothing. This is with chemical potentials, counted from the elements at 0 K, of −3.24 eV for Bi, −1.03 eV for N and −0.16 eV for O, in equilibrium with N₂ gas at 1000 K and 1 bar and solid Bi₅O₇(NO₃) from the Materials Project. By these energies the crystal can't form from N₂ and O₂ at 1000 K and 1 bar (−1.03 eV for N and −1.10 eV for O), so the growth that needs the least of those gases is taken, whether or not it is the best. For p-type doping it is usually the worst.", "In that growth, with the Fermi level at the valence-band top, the formation energies, in the order in which the donors would pin it, are −0.99 eV for the NO₃ vacancy (+), −1.13 eV for the O vacancy (2+), −1.58 eV for Bi on O (3+), 0.46 eV for interstitial Bi (3+), 0.43 eV for Bi on O (2+, spin 1/2), 0.94 eV for N on O (4+, spin 1/2), 2.00 eV for N on O (5+), 1.54 eV for N on O (3+), 2.28 eV for N on O (+), 3.01 eV for Bi on O (+, spin 1) and 3.05 eV for O on N (+). Where a defect costs more at a greater charge, by these energies it never takes that charge with the Fermi level in the gap. For a lower form of interstitial Bi (3+) and Bi on O (5+) there is only a rough estimate from PBEsol, by which each would pin the Fermi level later. Around the NO₃ vacancy (+), its 4 nearest Bi (at first 3.49 Å away) move about 0.05 Å outwards, and its 8 nearest N (at first 3.82 to 3.99 Å away) move by under 0.05 Å on average, counted from where the ion's middle was.", "n-type limit: 1.76 eV, counted from the conduction-band bottom into the gap. With the Fermi level there, the Bi vacancy (3−) costs nothing. This is in the same growth.", "In that growth, with the Fermi level at the conduction-band bottom, the formation energies, in the order in which the acceptors would pin it, are −5.29 eV for the Bi vacancy (3−), −7.64 eV for O on Bi (5−), −3.87 eV for O on Bi (3−), −2.51 eV for interstitial O (2−), −2.00 eV for the N vacancy (2−, spin 1/2), −2.59 eV for the N vacancy (3−), −1.69 eV for O on N (2−, spin 1/2), −2.38 eV for O on N (3−), −1.53 eV for O on Bi (2−, spin 1/2), −1.44 eV for the Bi vacancy (2−, spin 1/2), 0.78 eV for O on N (−), 2.56 eV for Bi on O (3−), 0.97 eV for N on O (−), 1.16 eV for O on Bi (−), 3.56 eV for Bi on O (2−, spin 1/2) and 4.41 eV for Bi on O (−). For a lower form of O on N (3−) and O on N (5−) there is only a rough estimate from PBEsol, by which each would pin the Fermi level later. Around the Bi vacancy (3−), its 8 nearest O (at first 2.29 to 2.63 Å away) move by up to 0.3 Å outwards.", "HSE06 often falls short in a gap this wide. DD-RSH-CAM, a hybrid whose exact exchange follows the crystal's screening in r²SCAN, puts the band edges 5.1 eV apart, by our DFT code and without spin–orbit coupling. In oxides that is often 0.5 eV or more too wide. With its edges in place of HSE06's, the same defects would give an n-type limit of 2.17 eV. In our tests on four oxides and nitrides, published n-type limits lay within about 0.2 eV of DD-RSH-CAM's, and three p-type ones between the two hybrids'.", "The O vacancy (3+), O on Bi (3+), O on N (3+), O on N (2+), N on O (7+) and N on O (6+) are left out, since each doesn't hold that charge here, and takes electrons from the valence band or from distant atoms. The N vacancy (5−), the N vacancy (4−), O on N (7−) and N on O (3−) are left out, since each doesn't hold that charge here, and gives electrons to the conduction band or to distant atoms. O on Bi (+), O on Bi (2+), N on O (2+), interstitial O (−), O on Bi (4−), O on N (4−), O on N (6−) and N on O (2−) are left out, since each gave no energy, so a limit may in truth lie deeper in the gap. Whether a defect holds a charge was tested only in PBEsol or r²SCAN, so a state that is left out might be held with the Fermi level between r²SCAN's band edge and HSE06's. One of the runs for each of O on N (3+), Bi on O (5+), N on O (3+), N on O (5+), N on O (4+, spin 1/2), O on N (3−), O on N (5−) and Bi on O (2−, spin 1/2) gave no usable energy, so a cheaper form may have been missed. A hole or an electron in a wide orbital that is made of a band's own states is taken to move with that band's edge from r²SCAN to HSE06. The formation energies above include that change, which is 1.33 eV for N on O (5+) and 0.66 eV for the Bi vacancy (2−, spin 1/2)."]}, "run_times": {"this_property": ["Our DFT code, r²SCAN single point (24 atoms, 36 k-points): 14 s on 4 vCPUs (AMD EPYC).", "Our DFT code, r²SCAN single point (24 atoms, 150 k-points): 9 s on 16 vCPUs (AMD EPYC).", "Our DFT code, r²SCAN single point with band energies, 3 runs (24 atoms, 36 k-points): from 8 s (bands at 50 k-points) to 10 s (bands at 44 k-points) on 16 vCPUs (AMD EPYC), summing to 28 s.", "Our DFT code, HSE06 single point with band energies, 2 runs (24 atoms, 18 k-points): 50 s (bands at 1 k-point) and 61 s (bands at 3 k-points) on 16 vCPUs (Intel Xeon).", "Our DFT code, r²SCAN single point with band energies (24 atoms, 64 k-points, bands at 4 k-points): 25 s on 4 vCPUs (Intel Xeon).", "Our DFT code, r²SCAN DFPT Γ-point phonons, permittivity and Born charges with their ground state (24 atoms, 36 k-points, further k-points of its own for the field's response): 1.8 min on 16 vCPUs (Intel Xeon).", "Our DFT code, r²SCAN DFPT Γ-point phonons with their ground state (24 atoms, 120 k-points): 2.4 min on 16 vCPUs (Intel Xeon).", "pydefect, finite-size charge corrections, 131 runs: 2 to 5 s each on 4 vCPUs, summing to 5.3 min.", "Our DFT code, r²SCAN DFPT permittivity and Born charges with their ground state (24 atoms, 36 k-points, further k-points of its own for the field's response): 15 s on 16 vCPUs (AMD EPYC).", "Our DFT code, RPA@r²SCAN dielectric matrix at one q-point with its ground state (24 atoms, 2 k-points, 1,223 empty bands, 150 eV screening cutoff): 36 s on 16 vCPUs (Intel Xeon).", "Our DFT code, DD-RSH-CAM single point (24 atoms, 18 k-points): 61 s on 16 vCPUs (Intel Xeon).", "Our DFT code, DD-RSH-CAM's screened stand-in single point with band energies, 2 runs (24 atoms, 18 k-points): 73 s (bands at 1 k-point) and 91 s (bands at 3 k-points) on 16 vCPUs (Intel Xeon).", "Its runs, timed or not, include those on the perfect crystal, and any on an element, but not those behind its hull of competing phases."]}}